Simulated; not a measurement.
{"formula": "PdCu3", "space_group": "Pm-3m", "property": "relaxed structure and ground state", "method": {"name": "PBEsol", "program": "dft", "in_general": "The crystal is relaxed with density functional theory in a plane-wave PAW code, using PBEsol, a GGA functional, with spin. DFT starts from a learned potential's guess (PET-MAD or PET-OMat) where that lies near the starting structure, and from the starting structure too where the guess goes far. A few collinear magnetic orders are tried wherever a moment survives, and the relaxation keeps the starting symmetry unless such an order lowers it. All this is at 0 K, for perfectly ordered crystals, without zero-point energy, spin–orbit coupling, a Hubbard U or long-range dispersion forces."}, "structure": {"cell": {"a": 3.654}, "sites": [["Pd", "1a", 0, 0, 0], ["Cu", "3c", 0, 0.5, 0.5]], "relaxed_in": "PBEsol", "starting_structure": "a measured one from the Crystallography Open Database", "before_relaxation": {"space_group": "Pm-3m", "cell": {"a": 3.69}, "sites": [["Pd", "1a", 0, 0, 0], ["Cu", "3c", 0, 0.5, 0.5]]}}, "values": {"volume_Å3_per_atom": 12.2, "density_g_per_cm3": 10.11, "formation_energy_eV_per_atom": -0.094, "band_gap_eV": 0.0, "magnetic_order": "none"}, "measured": ["Measured at an unlisted temperature: a = 3.690 Å (Wyckoff, The Structure of Crystals, second edition, 1931; COD 5910109). Cells that old were often given in kX units, and so may be 0.2% too short. The relaxed volume is 2.9% smaller."], "notes_on_the_results": {"notes": ["Relaxed PdCu₃: space group Pm-3m, 4 atoms in the primitive cell, 12.20 Å³ per atom, 10.11 g/cm³", "Neighbours: Pd has 12 Cu at 2.58 Å [cuboctahedron]. Cu has 4 Pd at 2.58 Å and 8 Cu at 2.58 Å [cuboctahedron]. The shortest Pd–Pd distance is 3.65 Å.", "Formation energy: −0.094 eV per atom, from fcc Pd (space group Fm-3m) and fcc Cu (space group Fm-3m).", "Magnetism: no moments. No lower state came from starting with parallel spins.", "Band gap (PBEsol): none, so it is a metal. The density of states at the Fermi level, averaged over about 0.1 eV, is 0.40 per eV per atom."]}, "run_times": {"this_calculation": ["PBEsol single point, 4 runs (4 atoms): from 3 s (256 k-points, spin-polarised) to 4 s (686 k-points, spin-polarised, light settings) on 4 vCPUs (AMD EPYC), summing to 14 s.", "PBEsol relaxation, 2 runs (4 atoms): 5 s (686 k-points, 5 steps) and 7 s (4,394 k-points, 4 steps) on 4 vCPUs (AMD EPYC).", "PBEsol single point with band energies (4 atoms, 11×11×11 k-mesh, bands at 176 k-points): 4 s on 4 vCPUs (AMD EPYC).", "Together these used 2.0 vCPU-minutes."]}}